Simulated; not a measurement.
{"formula": "CdIn2SnBr6", "space_group": "P4mm", "property": "relaxed structure and formation energy", "method": {"name": "r²SCAN+rVV10", "program": "dft"}, "notes": ["A learned potential took the relaxation's first steps, and DFT finished it. No distortion of lower symmetry was looked for, except any that an order of spins or orbitals brings, so the crystal may be unstable against one.", "The values with spin–orbit coupling rest on a further run, with no atom moved. All the others leave it out.", "The hull is built from a list of measured and predicted phases of these elements, in the same method. Most of those were relaxed by a learned potential and then loosely by DFT, which in a few left the potential's cell as it was.", "A label such as Br1 counts that element's sites, in the structure's order.", "The formation energy is relative to hcp Cd, fcc In, grey Sn and solid Br₂.", "Our list of phases has no other structure of this formula, so none was compared.", "The gap of a halide in r²SCAN+rVV10 is typically 25 to 35% too narrow, by our tests."], "values": {"formation_energy_eV_per_atom": -0.767, "energy_above_hull_meV_per_atom": 99, "cohesive_energy_eV_per_atom": 2.67, "band_gap_eV": 1.29, "gap_is_direct": false, "least_direct_gap_eV": 2.24, "density_g_per_cm3": 4.39, "volume_Å3_per_atom": 35.59, "magnetic_order": "none", "formation_energy_with_spin_orbit_eV_per_atom": -0.758, "band_gap_with_spin_orbit_eV": 1.26, "least_direct_gap_with_spin_orbit_eV": 2.17, "dimensions_of_bonding": 3, "is_polar": true, "nearest_neighbours_Å": {"Cd–Br": 2.6, "Sn–Br": 2.74, "In–Br": 3.33}, "neighbours": {"Cd": "6 Br (1 at 2.60, 4 at 2.72 and 1 at 3.25 Å) [CdBr₆ octahedron, uneven bonds, angles 77 to 103°]", "In": "8 Br (4 at 3.33 and 4 at 3.98 Å)", "Sn": "6 Br (1 at 2.74, 4 at 2.90 and 1 at 3.11 Å) [SnBr₆ octahedron, uneven bonds, angles 81 to 99°]", "Br1": "2 Cd at 2.60 and 3.25 Å (180° apart) and 4 In at 3.98 Å", "Br2": "2 Sn at 2.74 and 3.11 Å (180° apart) and 4 In at 3.98 Å", "Br3": "1 Cd at 2.72 Å, 1 Sn at 2.90 Å (Cd–Br–Sn 158°) and 2 In at 3.33 Å"}, "lowest_mixture_of_other_formulas": [{"formula": "InBr3", "space_group": "C2/m", "share_of_atoms": 0.333, "formation_energy_eV_per_atom": -1.007, "structure_is_from": "the Materials Project"}, {"formula": "CdBr2", "space_group": "P6_3mc", "share_of_atoms": 0.3, "formation_energy_eV_per_atom": -1.048, "structure_is_from": "the Materials Project"}, {"formula": "In7Br9", "space_group": "Pa-3", "share_of_atoms": 0.267, "formation_energy_eV_per_atom": -0.812, "structure_is_from": "the Materials Project"}, {"formula": "Sn", "share_of_atoms": 0.1}], "energy_above_that_mixture_meV_per_atom": 99}, "structure": {"cell": {"a": 7.803, "c": 5.845}, "sites": [["Cd", "1a", 0, 0, 0], ["In", "2c", 0.5, 0, 0.4191], ["Sn", "1b", 0.5, 0.5, 0.0197], ["Br", "1a", 0, 0, 0.5559], ["Br", "1b", 0.5, 0.5, 0.5516], ["Br", "4d", 0.241, 0.241, 0.1015]], "relaxed_in": "r²SCAN+rVV10", "before_relaxation": {"source": "a calculated one from the Alexandria database", "space_group": "P4mm", "cell": {"a": 7.857, "c": 6.31}, "sites": [["Cd", "1a", 0, 0, 0], ["In", "2c", 0.5, 0, 0.4239], ["Sn", "1b", 0.5, 0.5, 0.0308], ["Br", "1a", 0, 0, 0.592], ["Br", "1b", 0.5, 0.5, 0.6009], ["Br", "4d", 0.2395, 0.2395, 0.1348]]}}, "notes_on_the_results": {"notes": ["Through its 6 Br, Cd shares faces with 4 In, and corners with 2 Cd (Cd–Br–Cd 180°), 4 In and 4 Sn. Through its 8 Br, In shares faces with 2 Cd, 4 In and 2 Sn, and corners with 2 Cd, 4 In and 2 Sn. Through its 6 Br, Sn shares faces with 4 In, and corners with 4 Cd, 4 In and 2 Sn (Sn–Br–Sn 180°).", "The crystal's strongest bonds, judged by their lengths, formed layers before its relaxation, and now form a three-dimensional network. A bond that joins them, Sn–Br, has shortened from 3.60 to 3.11 Å.", "No moments survive from a start with parallel spins.", "The band gap is indirect, from A to X. The least direct gap lies at A."], "on_the_method": {"known_error": "On compounds with a large volume per atom in our tests, it missed measured formation enthalpies by 0.06 eV per atom and volumes by 1.7% on average. Its competing phases and elements may have used any of our builds. Put on one zero, their energies agreed within 0.13 meV per atom in nine of ten, but about one magnetic run in fifty ended in another state."}}, "run_times": {"relaxation_and_ground_state": ["The learned potential PET-MAD, first guess at the structure, which DFT may not use (10 atoms): 14 s on 4 vCPUs (Intel Xeon).", "r²SCAN+rVV10 single point, 2 runs (10 atoms): 13 s (16 k-points) and 17 s (24 k-points, spin-polarised) on 4 vCPUs (Intel Xeon).", "r²SCAN+rVV10 relaxation (10 atoms, 24 k-points, 8 steps): 43 s on 4 vCPUs (Intel Xeon).", "r²SCAN+rVV10 relaxation (10 atoms, 175 k-points, 2 steps): 7 s on 16 vCPUs (Intel Xeon).", "r²SCAN+rVV10 single point with band energies, 2 runs (10 atoms, 24 k-points): 15 s (bands at 16 k-points) and 22 s (bands at 40 k-points) on 4 vCPUs (Intel Xeon).", "r²SCAN+rVV10+SOC single point with band energies (10 atoms, 16 k-points, bands at 10 k-points): 14 s on 16 vCPUs (Intel Xeon).", "Together these used 14 vCPU-minutes."]}}